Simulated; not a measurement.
{"formula": "Ca2SnVO6", "space_group": "P2_1/c", "property": "lattice thermal conductivity", "of": {"temperature_K": 300}, "method": {"name": "the phonons' Boltzmann equation with three-phonon, four-phonon and isotope scattering but none by spins, and wave-like tunnelling between branches, on forces from r²SCAN+U", "program": "The DFT code, phono3py 4.13 and FourPhonon 1.3, with our own scripts for the force constants", "known_error": "In our test of r²SCAN near 300 K on 44 crystals that are bonded in three dimensions, it lay typically 13% above single crystals' measured values and 50% above polycrystals', and one in ten was off by a factor of 2. None of those was a metal or a magnet, or held hydrogen."}, "notes": ["The crystal is taken as perfectly ordered, and any mixing of its elements on one kind of site, as in a solid solution, would usually lower the conductivity, and greatly if their masses differ widely.", "The conductivity is a mean over directions, for the perfect lattice as it is at 0 K, whether or not that survives to this temperature.", "The force constants were fitted to the forces in 70 randomly displaced supercells, with Born charges found by perturbation theory with PBEsol+U, on the crystal as relaxed in that, with a U of 2.4 eV on V.", "The forces are those of the ferromagnetic state that was calculated, at 0 K. Heat that the spins carry is left out, and so is their scattering of phonons. That scattering would lower the lattice's part, above all where the spins are disordered. In our test at 300 K, MnF₂, MnO and MnTe, and NiO and Fe₂O₃ with a U, came out at 0.7 to 1.4 times their measured conductivities, but Cr₂O₃ at 3.4 times.", "The strongest bonds set the cubic forces' share, which says little of a loosely held atom.", "The carriers' medians are weighted by the heat that each mode carries, and that of the free path needn't be the product of the other two. These medians follow whichever modes still carry the heat, so more scattering can raise them.", "Branches are counted from the lowest at each wavevector.", "The phonons' mesh has 315 wavevectors, and a listed mode's share of the heat is that of all its equivalent wavevectors together. The modes nearest Γ also stand for the longer waves that the mesh misses, so their shares, and those of the lowest frequencies, depend on the mesh.", "Tunnelling between branches is in the conductivity, and is left out of the shares of the heat and of the medians.", "An element's sites are numbered in the order in which the structure lists them.", "The heat capacity and the diffusivity too are the vibrations' alone.", "Wavevectors q are in the reciprocal axes of the conventional cell.", "The values leave out spin–orbit coupling.", "The remaining notes are on the crystal's structure and ground state.", "r²SCAN+U can choose the wrong magnetic order, or give one to a crystal that really has none.", "A U can give moments to a compound with one d electron that really has none, as it does the metal SrVO₃, and VO₂, whose ions really pair."], "structure": {"cell": {"a": 5.383, "b": 5.553, "c": 9.403, "beta": 124.38}, "sites": [["Ca", "4e", 0.262, 0.0508, 0.7504], ["Sn", "2a", 0, 0, 0], ["V", "2d", 0.5, 0, 0.5], ["O", "4e", 0.1638, 0.0303, 0.255], ["O", "4e", 0.2622, 0.6936, 0.0438], ["O", "4e", 0.3528, 0.2092, 0.0506]], "relaxed_in": "r²SCAN+U (U = 1 eV on V)", "starting_structure": "a calculated one from the Alexandria database"}, "values": {"conductivity_W_per_m_K": 6.1, "conductivity_by_axis_W_per_m_K": {"a": 6.0, "b": 5.7, "c": 6.5}, "principal_conductivities_W_per_m_K": [5.7, 6.0, 6.7], "isotopically_pure_conductivity_W_per_m_K": 6.2, "conductivity_in_100_nm_grains_W_per_m_K": 4.4, "conductivity_by_axis_within_one_100_nm_grain_W_per_m_K": {"a": 4.3, "b": 4.3, "c": 4.6}, "frequency_below_which_heat_is_carried_in_100_nm_grains_cm-1": {"50%": 97, "90%": 268}, "percent_of_heat_by_the_lowest_three_branches_in_100_nm_grains": 59, "lattice_thermal_diffusivity_mm2_per_s": 2.2, "isochoric_heat_capacity_MJ_per_m3_K": 2.81, "heat_carriers": {"median_free_path_nm": 31, "median_speed_km_per_s": 3.8, "median_lifetime_ps": 7.8, "percent_of_heat_capacity_that_carries_half_the_heat": 0.6}, "frequency_below_which_heat_is_carried_cm-1": {"50%": 84, "90%": 224}, "percent_of_heat_by_frequency_cm-1": {"0 to 50": 18, "50 to 100": 46, "100 to 150": 14, "150 to 200": 8, "200 to 250": 5, "250 to 300": 3, "300 to 350": 1, "over 350": 4}, "percent_of_heat_by_branch": {"1": 22, "2": 21, "3": 27, "4": 3, "5": 3, "6": 1, "7 to 60": 23}, "modes_that_carry_the_most_heat": [{"branch": 3, "at": "q = (1/9, 0, 0)", "equivalent_wavevectors": 2, "frequency_cm-1": 61, "speed_km_per_s": 7.2, "lifetime_ps": 24, "percent_of_heat": 4.4}, {"branch": 3, "at": "q = (1/9, 0, −1/5)", "equivalent_wavevectors": 2, "frequency_cm-1": 61, "speed_km_per_s": 7.5, "lifetime_ps": 20, "percent_of_heat": 3.8}, {"branch": 3, "at": "q = (0, 0, 1/5)", "equivalent_wavevectors": 2, "frequency_cm-1": 65, "speed_km_per_s": 7.4, "lifetime_ps": 16, "percent_of_heat": 3.2}, {"branch": 3, "at": "q = (0, 1/7, 0)", "equivalent_wavevectors": 2, "frequency_cm-1": 64, "speed_km_per_s": 7.2, "lifetime_ps": 14, "percent_of_heat": 3.0}, {"branch": 3, "at": "q = (0, 1/7, 1/5)", "equivalent_wavevectors": 4, "frequency_cm-1": 93, "speed_km_per_s": 7.1, "lifetime_ps": 8.9, "percent_of_heat": 2.9}, {"branch": 3, "at": "q = (1/9, 1/7, −1/5)", "equivalent_wavevectors": 4, "frequency_cm-1": 88, "speed_km_per_s": 7.0, "lifetime_ps": 8.3, "percent_of_heat": 2.6}, {"branch": 3, "at": "q = (1/9, 1/7, 0)", "equivalent_wavevectors": 4, "frequency_cm-1": 91, "speed_km_per_s": 7.1, "lifetime_ps": 7.9, "percent_of_heat": 2.6}, {"branch": 1, "at": "q = (0, 0, 1/5)", "equivalent_wavevectors": 2, "frequency_cm-1": 38, "speed_km_per_s": 4.2, "lifetime_ps": 35, "percent_of_heat": 2.2}], "heat_capacity_weighted_anharmonic_linewidth_percent_of_frequency": 2.0, "cubic_forces_at_classical_thermal_displacements_percent_of_harmonic": 16, "four_phonon_percent_of_heat_carrying_phonons_scattering": 4, "tunnelling_percent_of_conductivity": 10}, "ground_state": {"method": "r²SCAN+U", "program": "dft", "energy_above_hull_meV_per_atom": 28, "magnetic_order": "ferromagnetic"}, "notes_on_the_results": {"notes": ["The direction of the lowest principal value lies along b.", "The conductivity would be 4% higher without four-phonon scattering, and unchanged in the relaxation-time approximation.", "Our own correction for the longest sound waves, which phono3py's mesh samples poorly, gives 16% of the conductivity.", "The grains' walls are taken to scatter every phonon. The conductivity in grains includes 0.63 W/(m K) of tunnelling, which was calculated again with the walls' scattering added to the modes' widths. The values by axis within one grain include tunnelling.", "Tunnelling isn't calculated again for the mean values without four-phonon scattering and with one isotope of each element, but is held at 0.63 W/(m K).", "By the fitted force constants, the lowest optical mode at Γ is 119 cm⁻¹, with 45% of its kinetic energy on Sn, 26% on Ca and 25% on O (13% on O3); and the lowest mode of the waves that double the cell, at q = (0, 0, 1/2), is 85 cm⁻¹, moving the atoms mostly along a, with 38% of its kinetic energy on Sn, 27% on O (11% on O2), 24% on Ca and 10% on V. A mode can be low because its atoms are heavy, so these shares needn't show which atom is held most loosely.", "A separate calculation of its harmonic spectrum, by frozen waves, found no imaginary mode at its own wavevectors."]}, "run_times": {"this_property": ["Drawing of randomly displaced supercells: 2 s on 4 vCPUs (Intel Xeon).", "r²SCAN+U single point, 74 runs (spin-polarised): from 34 s (60 atoms, 9 k-points) to 6.5 min (100 atoms, 12 k-points) on 16 vCPUs (AMD EPYC), summing to 2.0 h.", "PBEsol+U single point, 4 runs (20 atoms, spin-polarised): from 9 s (24 k-points, light settings) to 18 s (36 k-points) on 4 vCPUs (AMD EPYC), summing to 53 s.", "PBEsol+U single point (20 atoms, 168 k-points, spin-polarised): 16 s on 16 vCPUs (AMD EPYC).", "PBEsol+U search for the lowest filling of the orbitals, 2 runs (20 atoms, 12 k-points, spin-polarised, light settings): 10 to 94 s each on 4 vCPUs (AMD EPYC).", "PBEsol+U relaxation (20 atoms, 36 k-points, spin-polarised, 7 steps): 20 s on 16 vCPUs (AMD EPYC).", "PBEsol+U single point with band energies, 3 runs (20 atoms, 168 k-points, spin-polarised): from 17 s (bands at 25 k-points) to 22 s (bands at 99 k-points) on 16 vCPUs (AMD EPYC), summing to 59 s.", "PBEsol+U DFPT permittivity and Born charges with their ground state (20 atoms, 96 k-points, further k-points of its own for the field's response, spin-polarised): 91 s on 16 vCPUs (AMD EPYC).", "phono3py and FourPhonon, phonon Boltzmann transport with three-phonon scattering and randomly sampled four-phonon processes, after a fit of force constants to given forces (20 atoms, 315 three-phonon q-points): 7.2 min on 16 vCPUs (AMD EPYC).", "Together these used 35 vCPU-hours."]}}